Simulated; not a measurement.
{"formula": "CaPd3Al5", "space_group": "Cmcm", "property": "relaxed structure and formation energy", "method": {"name": "r²SCAN", "program": "dft", "known_error": "On alloys and other crystals with few anions or none in our tests, it missed measured formation enthalpies by 0.05 eV per atom and volumes by 1.5% on average. Its competing phases and elements may have used any of our builds. Put on one zero, their energies agreed within 0.13 meV per atom in nine of ten, but about one magnetic run in fifty ended in another state."}, "notes": ["A learned potential took the relaxation's first steps, and DFT finished it. No distortion of lower symmetry was looked for, except any that an order of spins or orbitals brings, so the crystal may be unstable against one.", "The hull is built from a list of measured and predicted phases of these elements, in the same method. Most of those were relaxed by a learned potential and then loosely by DFT, which in a few left the potential's cell as it was.", "In our tests the cohesive energies of 22 transition metals missed by 0.4 eV per atom on average, and a compound carries its elements' errors in proportion.", "The states at the Fermi level are averaged over about 0.1 eV.", "A label such as Pd1 counts that element's sites, in the structure's order.", "The formation energy is relative to fcc Ca, fcc Pd (ferromagnetic in r²SCAN, unlike the real metal; the moments lower that metal by about 10 meV per Pd atom) and fcc Al.", "Our list of phases has no other structure of this formula, so none was compared."], "values": {"formation_energy_eV_per_atom": -0.688, "energy_above_hull_meV_per_atom": 95, "cohesive_energy_eV_per_atom": 4.28, "band_gap_eV": 0.0, "states_at_fermi_level_per_eV_per_atom": 0.33, "unenhanced_sommerfeld_coefficient_mJ_per_K2_per_mol_of_atoms": 0.79, "density_g_per_cm3": 4.98, "volume_Å3_per_atom": 18.32, "magnetic_order": "none", "dimensions_of_bonding": 3, "is_polar": false, "nearest_neighbours_Å": {"Pd–Al": 2.46, "Ca–Pd": 3.34}, "neighbours": {"Ca": "7 Pd (4 at 3.34, 2 at 3.38 and 1 at 3.72 Å), 14 Al at 3.66 to 3.94 Å and 2 Ca at 4.07 Å", "Pd1": "6 Al (2 at 2.56 and 4 at 2.57 Å) and 3 Ca (2 at 3.38 and 1 at 3.72 Å) [2 more Al at 3.60 Å]", "Pd2": "7 Al at 2.46 to 2.72 Å, 1 Pd at 2.97 Å and 2 Ca at 3.34 Å", "Al1": "4 Pd at 2.52 Å, 6 Al (2 at 2.70 and 4 at 2.89 Å) and 2 Ca at 3.72 Å [2 more Pd at 3.60 Å]", "Al2": "4 Pd (1 at 2.46, 1 at 2.56 and 2 at 2.72 Å), 5 Al (1 at 2.70, 2 at 2.80 and 2 at 2.90 Å) and 2 Ca at 3.66 Å", "Al3": "4 Pd (1 at 2.50 and 3 at 2.57 Å), 5 Al (1 at 2.58, 2 at 2.89 and 2 at 2.90 Å) and 3 Ca (2 at 3.72 and 1 at 3.81 Å)"}, "lowest_mixture_of_other_formulas": [{"formula": "Ca2Pd3Al9", "space_group": "Cmcm", "share_of_atoms": 0.389, "formation_energy_eV_per_atom": -0.659, "structure_is_by_analogy": true}, {"formula": "CaPd2Al3", "space_group": "P6/mmm", "share_of_atoms": 0.333, "formation_energy_eV_per_atom": -0.808}, {"formula": "PdAl", "space_group": "P2_13", "share_of_atoms": 0.278, "formation_energy_eV_per_atom": -0.926, "structure_is_from": "the Materials Project"}], "energy_above_that_mixture_meV_per_atom": 95}, "structure": {"cell": {"a": 4.071, "b": 12.836, "c": 12.62}, "sites": [["Ca", "4c", 0, 0.154, 0.25], ["Pd", "4c", 0, 0.8645, 0.25], ["Pd", "8f", 0, 0.3932, 0.5455], ["Al", "4a", 0, 0, 0], ["Al", "8f", 0, 0.2021, 0.5587], ["Al", "8f", 0, 0.4333, 0.148]], "relaxed_in": "r²SCAN", "before_relaxation": {"source": "a calculated one from the Alexandria database", "space_group": "Cmcm", "cell": {"a": 4.091, "b": 12.932, "c": 12.693}, "sites": [["Ca", "4c", 0, 0.154, 0.25], ["Pd", "4c", 0, 0.8627, 0.25], ["Pd", "8f", 0, 0.3933, 0.5469], ["Al", "4a", 0, 0, 0], ["Al", "8f", 0, 0.202, 0.5584], ["Al", "8f", 0, 0.4321, 0.1482]]}}, "notes_on_the_results": {"notes": ["No lower state came from starting with parallel spins."]}, "run_times": {"relaxation_and_ground_state": ["The learned potential PET-MAD, first guess at the structure, which DFT may not use (18 atoms): 15 s on 4 vCPUs (Intel Xeon).", "r²SCAN single point, 2 runs (18 atoms): 24 s (40 k-points, spin-polarised) and 31 s (96 k-points, light settings) on 4 vCPUs (Intel Xeon).", "r²SCAN single point, 3 runs (18 atoms): from 9 s (288 k-points) to 10 s (96 k-points, spin-polarised, light settings) on 16 vCPUs (AMD EPYC), summing to 28 s.", "r²SCAN relaxation, 2 runs (18 atoms): 17 s (180 k-points, 7 steps) and 40 s (288 k-points, 4 steps) on 16 vCPUs.", "r²SCAN single point with band energies (18 atoms, 180 k-points, bands at 124 k-points): 41 s on 16 vCPUs (Intel Xeon).", "Together these used 38 vCPU-minutes."]}}